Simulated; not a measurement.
{"material": "amorphous Hf₅₇W₃₈La₅ oxide", "family": "optical oxide films and glasses", "design": {"base": "Hf", "second": "W", "second_percent": 38, "third": "La", "third_percent": 5, "fourth": null, "fourth_percent": 0}, "nominal_atomic_percent": {"Hf": 16.99, "La": 1.49, "O": 70.19, "W": 11.33}, "method": "One cell of this glass, which learned potentials quenched from the melt and DFT then relaxed. One cell's values scatter about the glass's. Springs kept the hot anions from pairing. So fast a quench leaves more disorder than a real glass has, and the composition may really crystallise or unmix. VASP then calculated the cells in r²SCAN+rVV10 at one k-point, without spin. A cell counts as relaxed if no force is over 0.15 eV/Å. A learned potential proposes how the ions follow a strain or a field, and directions in which it slides are pinned. That can leave one cell's modulus a fifth too high. The moduli are Voigt's averages, an upper bound. Neighbours are counted within 1.32 times the cation's usual distance to its three nearest anions, and their means are over the cations. The mean bond length averages each kind of bond's median. The formation energy is from the elements' crystals and molecules, whose runs had their own cutoff and k-meshes, with no correction. The electrons' responses are plain r²SCAN's. The spectrum is of independent electrons on a finer mesh, with the empty bands raised by HSE06's shift. Tauc's line is fitted where α is 30,000 to 200,000 per cm, and no gap is given where it ends well below the cells' lowest transitions. The index is at 633 nm, from ε∞ in a finite field, with that spectrum's dispersion.", "check_against_measurements": {"summary": "Against measurements on dense films and bulk glasses of oxides and oxynitrides, this method's mean error, and its root-mean-square error in a change, were: density 1% low and 5% (45 cases); Young's modulus 18% low and 21% (29 cases); index 1% high and 3% (34 cases); dielectric constant κ 3% low and 37% (76 cases); Tauc gap 13% low and 23% (31 cases, and 1 with no value). Over amorphous materials of all sorts, they were 1% high and 2% for 50 bond lengths, and 1% high and 13% for 53 coordination numbers. No formation energy or thermal conductivity was compared.", "properties": {"density": {"bar": "met", "least_change_taken_as_resolved": "12%"}, "Young's modulus": {"bar": "missed, with an error in a change of 21% (23% among films), against a bar of 11% and 64% for predicting no change", "least_change_taken_as_resolved": "26%"}, "refractive index": {"bar": "missed, with an error in a change of 4.1% among films, against a bar of 3.5% and 19% for predicting no change", "least_change_taken_as_resolved": "7%"}, "dielectric constant κ": {"bar": "missed, with an error in a change of 37% (45% among films), against a bar of 15% and 90% for predicting no change", "least_change_taken_as_resolved": "57%"}, "Tauc gap": {"bar": "missed, with an error in a change of 23%, against a bar of 9% and 39% for predicting no change", "least_change_taken_as_resolved": "26%"}, "mean bond length": {"bar": "missed, with an error in a change of 2.7% among films, against a bar of 2% and 22% for predicting no change", "least_change_taken_as_resolved": "4%"}, "mean coordination number": {"bar": "missed, with an error in a change of 13% (15% among films), against a bar of 10% and 69% for predicting no change", "least_change_taken_as_resolved": "17%"}}}, "atoms_in_the_cell": {"Hf": 17, "La": 2, "O": 70, "W": 11}, "density_g_per_cm3": 7.526, "youngs_modulus_gpa": 73.25, "mean_coordination": 6.0, "mean_bond_length_angstrom": 2.072, "formation_energy_ev_per_atom": -3.073, "static_dielectric_constant": 15.01, "refractive_index": 2.029, "tauc_gap_ev": 4.273, "bulk_modulus_gpa": 61.234, "shear_modulus_gpa": 28.159, "electronic_dielectric_constant": 3.949, "hse06_gap_between_levels_at_gamma_ev": 4.098, "failures": [], "structure_from_the_learned_potential": {"cubic_cell_side_angstrom": 11.283, "positions_angstrom": {"Hf": [[8.173, 5.097, 11.266], [9.697, 4.252, 8.291], [4.127, 1.335, 7.609], [0.842, 7.283, 3.824], [4.06, 3.86, 4.9], [1.058, 5.141, 6.437], [5.796, 10.883, 10.551], [3.535, 9.336, 5.734], [9.618, 10.108, 9.069], [0.401, 1.433, 7.821], [2.676, 9.811, 2.489], [8.387, 10.43, 0.839], [10.216, 7.628, 6.722], [4.212, 6.954, 3.522], [2.226, 1.167, 4.285], [8.509, 9.967, 3.981], [2.377, 4.371, 2.083]], "La": [[4.736, 4.089, 10.299], [7.678, 2.284, 1.905]], "O": [[10.073, 9.391, 11.126], [0.874, 10.862, 3.813], [9.726, 0.718, 0.882], [8.489, 3.637, 6.775], [8.007, 1.072, 6.909], [0.711, 2.338, 0.117], [4.747, 6.113, 8.815], [4.185, 4.792, 3.118], [8.814, 4.724, 1.968], [10.617, 10.998, 7.274], [8.181, 4.865, 9.319], [8.761, 5.402, 4.411], [5.905, 5.888, 4.749], [4.232, 6.895, 11.199], [0.339, 4.428, 1.918], [6.608, 3.954, 0.4], [4.86, 8.14, 4.958], [10.26, 2.465, 9.036], [2.247, 1.033, 8.229], [10.315, 8.942, 5.078], [4.787, 10.517, 6.778], [4.103, 8.412, 2.064], [4.067, 10.694, 0.871], [10.367, 8.398, 8.462], [5.808, 1.335, 6.262], [5.796, 3.76, 5.993], [5.902, 6.718, 2.262], [2.534, 8.413, 4.084], [6.966, 10.246, 5.284], [2.241, 7.636, 9.719], [3.398, 3.046, 0.921], [2.243, 6.263, 2.838], [4.511, 3.005, 8.417], [10.882, 0.312, 9.734], [7.539, 2.474, 4.301], [6.992, 0.692, 0.404], [7.979, 9.912, 7.702], [0.77, 7.176, 5.909], [5.015, 8.984, 9.803], [2.37, 3.079, 3.636], [9.387, 9.203, 2.216], [10.413, 5.722, 7.164], [0.348, 3.4, 7.164], [6.843, 6.716, 11.084], [3.409, 2.042, 5.734], [0.187, 5.215, 4.469], [8.171, 7.222, 6.42], [3.564, 8.205, 7.48], [10.897, 5.152, 9.895], [7.697, 8.0, 3.805], [3.45, 10.807, 4.188], [5.197, 1.646, 2.439], [4.637, 1.388, 10.766], [2.934, 5.167, 5.703], [6.486, 9.301, 0.76], [10.048, 2.915, 3.508], [9.304, 6.879, 0.447], [7.802, 11.186, 2.674], [0.759, 1.163, 5.744], [1.714, 5.582, 8.369], [2.25, 5.009, 11.13], [5.827, 0.296, 8.653], [0.517, 7.202, 0.048], [1.484, 9.825, 6.154], [0.89, 8.76, 2.112], [9.676, 0.068, 4.77], [2.424, 0.741, 2.154], [10.517, 6.869, 2.686], [7.909, 10.335, 10.12], [9.262, 3.163, 0.014]], "W": [[10.451, 1.824, 10.889], [10.253, 4.572, 3.103], [5.643, 7.636, 0.761], [1.198, 5.977, 10.08], [11.282, 10.662, 5.434], [6.72, 10.953, 6.929], [7.529, 6.596, 4.849], [3.989, 1.286, 1.23], [3.962, 7.656, 9.12], [7.206, 2.624, 5.991], [10.492, 8.025, 1.103]]}}, "structure_relaxed_by_dft": {"cubic_cell_side_angstrom": 11.251, "positions_angstrom": {"Hf": [[8.177, 5.106, 11.222], [9.66, 4.232, 8.27], [4.127, 1.314, 7.566], [0.82, 7.294, 3.853], [4.055, 3.869, 4.85], [1.045, 5.13, 6.422], [5.798, 10.841, 10.533], [3.539, 9.303, 5.713], [9.629, 10.062, 9.058], [0.401, 1.429, 7.807], [2.672, 9.804, 2.472], [8.379, 10.408, 0.842], [10.153, 7.606, 6.713], [4.179, 6.93, 3.494], [2.222, 1.185, 4.274], [8.453, 9.926, 3.978], [2.346, 4.378, 2.046]], "La": [[4.775, 4.088, 10.256], [7.693, 2.297, 1.904]], "O": [[10.078, 9.383, 11.107], [0.856, 10.847, 3.786], [9.723, 0.731, 0.903], [8.474, 3.626, 6.745], [7.993, 1.066, 6.912], [0.759, 2.347, 0.125], [4.727, 6.084, 8.76], [4.154, 4.788, 3.057], [8.762, 4.738, 1.971], [10.6, 10.948, 7.266], [8.123, 4.829, 9.279], [8.711, 5.393, 4.411], [5.819, 5.836, 4.722], [4.193, 6.862, 11.145], [0.311, 4.441, 1.9], [6.612, 3.956, 0.403], [4.869, 8.117, 4.929], [10.219, 2.443, 9.015], [2.253, 1.055, 8.217], [10.29, 8.89, 5.033], [4.749, 10.503, 6.768], [4.072, 8.381, 2.025], [4.062, 10.662, 0.88], [10.356, 8.337, 8.467], [5.8, 1.307, 6.218], [5.782, 3.739, 5.96], [5.876, 6.695, 2.236], [2.539, 8.39, 4.06], [6.916, 10.192, 5.278], [2.206, 7.615, 9.663], [3.405, 3.046, 0.907], [2.202, 6.249, 2.845], [4.6, 2.954, 8.392], [10.891, 0.314, 9.719], [7.53, 2.445, 4.275], [6.993, 0.69, 0.406], [8.002, 9.861, 7.669], [0.763, 7.164, 5.927], [5.016, 8.942, 9.821], [2.357, 3.081, 3.601], [9.345, 9.163, 2.228], [10.37, 5.71, 7.146], [0.331, 3.388, 7.143], [6.803, 6.69, 11.032], [3.413, 2.058, 5.705], [0.176, 5.214, 4.469], [8.101, 7.194, 6.416], [3.58, 8.203, 7.468], [10.829, 5.148, 9.882], [7.648, 7.957, 3.781], [3.438, 10.784, 4.179], [5.189, 1.668, 2.445], [4.646, 1.368, 10.73], [2.917, 5.168, 5.657], [6.493, 9.28, 0.77], [10.009, 2.915, 3.491], [9.267, 6.889, 0.435], [7.781, 11.156, 2.671], [0.768, 1.153, 5.742], [1.701, 5.536, 8.352], [2.227, 4.976, 11.105], [5.838, 0.265, 8.627], [0.525, 7.167, 0.082], [1.473, 9.76, 6.113], [0.869, 8.751, 2.116], [9.624, 0.058, 4.783], [2.421, 0.745, 2.147], [10.478, 6.838, 2.685], [7.911, 10.308, 10.09], [9.272, 3.182, 0.017]], "W": [[10.454, 1.83, 10.872], [10.207, 4.59, 3.104], [5.608, 7.627, 0.741], [1.179, 5.961, 10.058], [11.246, 10.629, 5.412], [6.717, 10.907, 6.933], [7.446, 6.569, 4.845], [3.985, 1.3, 1.222], [3.949, 7.623, 9.106], [7.191, 2.61, 5.967], [10.467, 8.015, 1.129]]}}, "run_times": ["melt and quench on the learned potential PET-MAD-S 1.6 (with VASP's single points, to correct its pressure), 6 runs (99 to 100 atoms): 9,495 to 13,658 s each on 4 vCPUs (AMD EPYC).", "r²SCAN+rVV10 relaxation in VASP, 6 runs (99 to 100 atoms): 711 to 5,359 s each on 16 vCPUs (AMD EPYC).", "r²SCAN response to a field in VASP, 4 runs (99 to 100 atoms): 3,432 to 4,765 s each on 16 vCPUs (AMD EPYC, Intel Xeon).", "r²SCAN+rVV10 force constants in VASP, 4 runs (99 to 100 atoms): 932 to 1,745 s each on 16 vCPUs (AMD EPYC).", "r²SCAN+rVV10 elastic constants in VASP, 6 runs (99 to 100 atoms): 1,037 to 2,200 s each on 16 vCPUs (AMD EPYC, Intel Xeon).", "HSE06 levels in VASP, 4 runs (99 to 100 atoms): 277 to 699 s each on 16 vCPUs (AMD EPYC).", "r²SCAN optical spectrum in VASP, 4 runs (99 to 100 atoms): 548 to 1,625 s each on 16 vCPUs (AMD EPYC).", "r²SCAN response to a field in VASP (again, by damped steps, as the Born charges had missed their sum rule) (99 atoms): 2,935 s on 16 vCPUs (AMD EPYC)."]}